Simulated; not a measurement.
{"formula": "Mn3Se2S4", "space_group": "P3m1", "property": "band gap", "method": {"name": "HSE06, without phonons or spin–orbit coupling", "program": "dft", "known_error": "In our tests HSE06 and r²SCAN disagreed on which magnets are half-metals, as on Co₂MnSi and Co₂FeSi, and we have no test of one spin's gap against measurement."}, "notes": ["HSE06 exaggerates a metal's splitting of the spins, and can make a half-metal of one that really has no such gap, or no moments.", "The calculation keeps the crystal's symmetry, so it could miss a gap that needs orbitals or charges to order, or atoms to pair.", "The remaining notes are on the crystal's structure and ground state.", "r²SCAN+rVV10 can give a metal moments that are too large, or that the real one lacks, and can choose the wrong order.", "r²SCAN's large moments on Mn made several metals' volumes over 5% too large in our tests."], "caution": "The crystal's structure or ground state is in some doubt; see the notes after the results.", "structure": {"cell": {"a": 3.423, "c": 16.996}, "sites": [["Mn", "1a", 0, 0, 0], ["Mn", "1a", 0, 0, 0.3194], ["Mn", "1a", 0, 0, 0.6612], ["Se", "1b", "1/3", "2/3", 0.575], ["Se", "1b", "1/3", "2/3", 0.9137], ["S", "1b", "1/3", "2/3", 0.2441], ["S", "1c", "2/3", "1/3", 0.0739], ["S", "1c", "2/3", "1/3", 0.395], ["S", "1c", "2/3", "1/3", 0.7353]], "relaxed_in": "r²SCAN+rVV10", "starting_structure": "a calculated one, made by putting other elements into a structure from the Materials Project or the Crystallography Open Database and relaxing it with the learned potential PET-OMat"}, "values": {"band_gap_eV": 0.0, "gap_of_one_spin_eV": 1.53}, "ground_state": {"method": "r²SCAN+rVV10", "program": "dft", "energy_above_hull_meV_per_atom": 7, "band_gap_eV": 0.0, "magnetic_order": "ferromagnetic", "kind_of_order_is_decided_in_this_method": false}, "notes_on_the_results": {"notes": ["The valence and conduction bands overlap, by at least 0.40 eV.", "It is a half-metal in HSE06: the minority spin has a gap of 1.53 eV, with the Fermi level about 0.3 eV above the gap's lower edge.", "In r²SCAN+rVV10 it isn't a half-metal.", "The remaining notes are on the crystal's structure and ground state.", "The crystal's relaxation moved far from the starting structure.", "The magnetic order is undecided, since the lowest states are too close to rank with confidence.", "The ground state's bands, in r²SCAN+rVV10, touch or overlap only slightly, and that functional can close a real gap."]}, "run_times": {"this_property": ["HSE06 single point with band energies, 2 runs (9 atoms, 144 k-points, bands at 8 k-points, spin-polarised): 2.2 to 2.3 min each on 16 vCPUs (AMD EPYC).", "PBEsol+U single point, 6 runs (9 atoms, 25 k-points, spin-polarised): 7 to 13 s each on 4 vCPUs (AMD EPYC), summing to 67 s.", "PBEsol+U search for the lowest filling of the orbitals (9 atoms, 25 k-points, spin-polarised, light settings): 79 s on 4 vCPUs (AMD EPYC).", "Together these used 82 vCPU-minutes."]}}